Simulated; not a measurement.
{"material": "amorphous SiO₂/largely crystalline HfO₂ with an oxide layer of 75% Be and 25% Ta", "family": "dipole layers between amorphous silica and largely crystalline hafnia", "design": {"dopant": "Be", "codopant": "Ta", "share": 25}, "added_cations_1e14_per_cm2": {"Be": 5.44, "Ta": 1.81}, "method": "Learned potentials made this structure. NEP89 quenched the two films, and PET-MAD relaxed them, and then, with every mass set to 25 u, melted the middle of the stack at 5000 K, held it at 3200 K for 4.5 ps, cooled it to 1400 K in 9 ps and then to 100 K, and relaxed it. r²SCAN at 500 eV (PAW, Γ point, dipole correction) then relaxed it for up to 12 steps, towards 0.12 eV/Å. Atoms tagged 0 stayed where the potentials put them, and those tagged 2 moved as one body. The undoped stacks' and crystalline oxides' values were calculated beforehand in the DFT code, with the same PAW files. A threshold shift is the vacuum step of a blank, which is the same stack with a layer of HfO₂, less this stack's.", "check_against_measurements": "This method missed its check: for six elements, differences between mean shifts were 0.32 V off, where 0.25 was allowed and predicting no change gives 0.44. That supports a large change's direction, and not its size. The other quantities are unchecked. No measured shift was compared for Be.", "limits": "There is no silicon channel, gate metal or fixed charge, and the layer was put at the interface by hand. The potentials have no explicit long-range electrostatics. PET-MAD's energies favour large dipoles more than r²SCAN's do, so it probably exaggerates differences between layers. The slab's free faces can set its gap. The melt's height is fixed by an assumed volume for each oxide, which the added thickness mostly repeats.", "note": "This is one small glass. Its step scatters from glass to glass by 0.6 to 1.2 V, depending on the layer, so only the mean of many is a prediction. A state's shares are as the DFT code divides it among the atoms, and another division would give other shares.", "zero_of_the_shifts": "The blank only adds HfO₂ to HfO₂, which should shift nothing, yet its vacuum step lies 0.26 ± 0.05 V from that of the stack with no layer, for an unknown cause. So the zero of these shifts is unsure by about that much, and those from the blank were mostly more negative than the measured ones.", "threshold_shift_of_all_cells_V": {"mean": 0.172, "standard_error": 0.075, "cells": 128, "mean_from_the_stack_with_no_layer": 0.437}, "r2SCAN": {"vacuum_step_hafnia_less_silica_eV": -0.61, "slab_gap_eV": 4.209, "highest_filled_state_shares": {"O": 0.95, "Si": 0.0, "Hf": 0.05, "Be": 0.0, "Ta": 0.0}, "lowest_empty_state_shares": {"O": 0.39, "Si": 0.0, "Hf": 0.57, "Be": 0.01, "Ta": 0.03}, "threshold_shift_V": -1.08, "largest_force_left_eV_per_angstrom": 0.1, "dopants": {"Be": {"effective_coordination_number": 3.23, "oxygen_bond_angstrom": 1.59, "share_of_its_oxygens_on_Si": 0.35, "share_of_its_oxygens_on_Hf": 0.65}, "Ta": {"effective_coordination_number": 5.48, "oxygen_bond_angstrom": 1.959, "share_of_its_oxygens_on_Si": 0.17, "share_of_its_oxygens_on_Hf": 0.83}}, "Si_O_Si_bridges": 42, "oxygens_on_one_Si": 12, "O_O_bonds": 0}, "structure_from_the_learned_potentials": {"cell_angstrom": [10.5, 10.5, 28.0], "elements": "O O O O O O O O O Si O O Si Si O Si Si Si O O O O O O O Si O O O O O Si O O O O O O O O O O Si Si Si O Si O O O Si O O O Si Si O O Si Si Si O Si O Si Si O O Si O Si Si O Hf O O O O O O O Hf Hf O O O Hf Hf O Hf O O O Hf Hf O Hf O O O Hf O O O O O O Hf O O O O Hf O O Hf O Hf Hf O O O O Hf O Hf O O O O O Hf O Hf Hf O Hf Hf O Hf O Hf O O O Be O O O Ta Be O O Be Be O O Ta Be O O O Be", "tags": "1001000100101011101011011101100011011110001100100000001011101111101100002221211212211121211222111111121212112122211111221221121112222212212221221111111111111111111", "positions_angstrom": [[1.432, 3.094, 12.576], [7.977, 2.748, 6.786], [0.426, 9.484, 7.368], [9.828, 0.628, 17.686], [2.584, 2.646, 5.658], [4.185, 0.449, 6.12], [9.515, 9.741, 5.182], [1.852, 5.983, 9.908], [2.039, 4.202, 7.685], [7.746, 1.691, 7.981], [9.94, 10.314, 12.068], [6.371, 1.012, 7.525], [2.945, 1.02, 9.233], [0.568, 9.525, 5.742], [3.344, 5.849, 17.243], [5.24, 4.789, 9.563], [1.963, 6.797, 11.343], [9.56, 9.828, 8.156], [5.601, 0.28, 10.455], [1.297, 8.131, 5.244], [8.268, 6.212, 10.072], [3.206, 9.958, 9.648], [8.597, 4.931, 5.544], [8.97, 8.004, 11.78], [7.246, 2.106, 9.47], [1.442, 4.509, 13.456], [0.085, 3.268, 6.156], [6.549, 7.268, 12.095], [5.29, 5.643, 10.896], [8.351, 9.051, 7.4], [9.152, 0.88, 7.986], [5.559, 10.349, 6.778], [1.695, 0.769, 13.041], [1.039, 8.146, 11.283], [2.138, 6.81, 7.42], [2.322, 1.734, 10.537], [9.782, 9.351, 9.662], [4.403, 1.586, 8.8], [1.392, 5.767, 12.462], [9.245, 4.48, 8.128], [2.243, 1.184, 7.811], [7.773, 6.522, 7.496], [8.0, 6.751, 11.578], [5.07, 7.154, 11.398], [9.147, 3.828, 6.62], [1.614, 5.299, 5.362], [2.516, 1.872, 12.155], [8.038, 7.598, 5.159], [1.598, 0.23, 5.409], [6.657, 4.666, 8.755], [1.607, 3.85, 6.166], [4.051, 5.562, 8.678], [10.165, 6.702, 6.524], [6.602, 9.758, 5.638], [5.658, 1.876, 9.797], [1.216, 6.734, 6.085], [8.53, 5.565, 12.547], [4.957, 7.532, 14.818], [4.77, 9.556, 9.544], [2.69, 1.112, 6.241], [4.739, 9.051, 14.251], [3.487, 7.186, 11.828], [10.12, 8.962, 11.204], [5.188, 8.181, 10.173], [8.764, 0.441, 13.06], [8.066, 5.465, 8.676], [5.104, 3.315, 10.279], [7.378, 0.62, 12.291], [8.619, 6.443, 6.123], [5.19, 9.317, 8.009], [2.451, 5.576, 8.433], [8.099, 9.102, 5.789], [5.548, 3.928, 21.024], [4.079, 7.429, 22.411], [2.783, 2.182, 22.786], [4.731, 0.154, 18.116], [5.225, 9.179, 22.837], [6.79, 5.688, 19.134], [5.918, 2.476, 14.774], [8.078, 3.93, 20.834], [5.23, 4.8, 15.873], [6.665, 5.679, 21.315], [1.414, 2.182, 21.311], [2.691, 4.442, 14.454], [1.523, 5.667, 19.228], [4.386, 8.031, 18.054], [1.415, 9.181, 21.309], [7.605, 8.997, 15.691], [10.476, 2.179, 22.838], [5.533, 1.339, 16.507], [6.881, 7.482, 17.141], [2.784, 9.184, 22.784], [2.782, 5.685, 22.785], [4.078, 0.429, 22.414], [7.652, 3.92, 18.584], [1.417, 2.333, 19.194], [0.443, 4.091, 18.618], [1.968, 0.265, 17.204], [6.602, 3.082, 17.075], [9.292, 5.526, 18.585], [2.057, 0.214, 15.094], [2.828, 7.431, 20.827], [0.907, 1.933, 15.085], [5.223, 5.678, 22.837], [3.766, 1.442, 15.26], [8.033, 5.682, 22.79], [0.569, 9.446, 15.668], [9.93, 3.048, 15.697], [0.298, 3.931, 21.025], [3.848, 2.559, 17.593], [0.299, 7.431, 21.024], [10.477, 9.18, 22.837], [9.329, 7.43, 22.417], [1.693, 9.205, 19.163], [7.188, 2.061, 19.269], [5.144, 6.692, 16.547], [1.13, 7.659, 17.227], [2.985, 1.062, 18.656], [4.077, 3.928, 22.415], [8.079, 0.43, 20.832], [9.433, 9.062, 19.114], [8.035, 2.182, 22.791], [8.08, 7.429, 20.832], [3.271, 4.082, 16.323], [1.151, 3.971, 16.776], [6.666, 2.181, 21.317], [5.213, 9.39, 12.747], [9.344, 3.177, 17.666], [5.688, 9.925, 15.292], [2.828, 0.431, 20.828], [5.55, 0.431, 21.024], [9.331, 0.429, 22.415], [0.3, 0.43, 21.02], [1.414, 5.682, 21.311], [2.535, 7.311, 18.581], [5.225, 2.179, 22.841], [6.666, 9.18, 21.314], [8.153, 0.275, 18.75], [5.552, 7.429, 21.023], [9.328, 3.93, 22.418], [8.034, 9.183, 22.789], [8.262, 7.299, 18.656], [2.826, 3.931, 20.83], [10.476, 5.681, 22.839], [9.24, 8.336, 16.843], [4.607, 2.058, 14.054], [3.177, 9.281, 14.439], [10.35, 6.828, 14.845], [0.005, 4.373, 14.249], [0.326, 9.528, 17.696], [6.123, 10.373, 12.018], [8.156, 4.312, 15.345], [8.545, 9.935, 14.311], [6.473, 3.732, 15.613], [0.194, 7.88, 15.875], [7.257, 0.212, 16.955], [6.746, 9.18, 19.168], [8.866, 5.847, 14.377], [5.315, 9.239, 18.442], [4.022, 2.043, 12.632], [9.451, 1.823, 13.638], [7.661, 7.177, 14.711], [0.527, 1.832, 13.511]]}, "structure_after_r2SCAN": {"cell_angstrom": [10.5, 10.5, 28.0], "elements": "O O O O O O O O O Si O O Si Si O Si Si Si O O O O O O O Si O O O O O Si O O O O O O O O O O Si Si Si O Si O O O Si O O O Si Si O O Si Si Si O Si O Si Si O O Si O Si Si O Hf O O O O O O O Hf Hf O O O Hf Hf O Hf O O O Hf Hf O Hf O O O Hf O O O O O O Hf O O O O Hf O O Hf O Hf Hf O O O O Hf O Hf O O O O O Hf O Hf Hf O Hf Hf O Hf O Hf O O O Be O O O Ta Be O O Be Be O O Ta Be O O O Be", "tags": "1001000100101011101011011101100011011110001100100000001011101111101100002221211212211121211222111111121212112122211111221221121112222212212221221111111111111111111", "positions_angstrom": [[1.523, 3.14, 12.576], [7.977, 2.748, 6.786], [0.426, 9.484, 7.368], [9.93, 0.714, 17.613], [2.584, 2.646, 5.658], [4.185, 0.449, 6.12], [9.515, 9.741, 5.182], [1.865, 5.985, 9.907], [2.039, 4.202, 7.685], [7.746, 1.691, 7.981], [9.998, 10.328, 12.029], [6.371, 1.012, 7.525], [2.962, 1.021, 9.229], [0.568, 9.525, 5.742], [3.444, 5.92, 17.242], [5.237, 4.789, 9.556], [1.995, 6.821, 11.33], [9.56, 9.828, 8.156], [5.634, 0.293, 10.448], [1.297, 8.131, 5.244], [8.279, 6.2, 10.077], [3.237, 9.963, 9.654], [8.597, 4.931, 5.544], [8.972, 8.023, 11.764], [7.25, 2.12, 9.462], [1.532, 4.546, 13.462], [0.085, 3.268, 6.156], [6.573, 7.203, 12.114], [5.267, 5.638, 10.89], [8.351, 9.051, 7.4], [9.152, 0.88, 7.986], [5.559, 10.349, 6.778], [1.76, 0.807, 13.025], [1.052, 8.151, 11.26], [2.138, 6.81, 7.42], [2.362, 1.756, 10.528], [9.773, 9.336, 9.651], [4.415, 1.581, 8.783], [1.459, 5.801, 12.468], [9.245, 4.48, 8.128], [2.243, 1.184, 7.811], [7.773, 6.522, 7.496], [8.04, 6.736, 11.595], [5.106, 7.152, 11.394], [9.147, 3.828, 6.62], [1.614, 5.299, 5.362], [2.586, 1.907, 12.146], [8.038, 7.598, 5.159], [1.598, 0.23, 5.409], [6.657, 4.666, 8.755], [1.607, 3.85, 6.166], [4.051, 5.562, 8.678], [10.165, 6.702, 6.524], [6.602, 9.758, 5.638], [5.665, 1.88, 9.784], [1.216, 6.734, 6.085], [8.632, 5.578, 12.558], [5.05, 7.558, 14.804], [4.802, 9.56, 9.555], [2.69, 1.112, 6.241], [4.837, 9.081, 14.25], [3.516, 7.242, 11.787], [10.136, 8.965, 11.19], [5.266, 8.196, 10.182], [8.846, 0.495, 13.021], [8.066, 5.465, 8.676], [5.101, 3.314, 10.26], [7.449, 0.663, 12.263], [8.619, 6.443, 6.123], [5.19, 9.317, 8.009], [2.451, 5.576, 8.433], [8.099, 9.102, 5.789], [5.692, 4.02, 21.009], [4.222, 7.521, 22.397], [2.927, 2.274, 22.772], [4.834, 0.216, 18.102], [5.369, 9.271, 22.822], [6.9, 5.785, 19.112], [5.988, 2.558, 14.755], [8.222, 4.022, 20.819], [5.338, 4.858, 15.897], [6.809, 5.771, 21.3], [1.558, 2.274, 21.297], [2.788, 4.488, 14.452], [1.636, 5.76, 19.212], [4.507, 8.11, 18.036], [1.559, 9.273, 21.294], [7.722, 9.068, 15.675], [10.62, 2.271, 22.823], [5.625, 1.394, 16.482], [6.985, 7.565, 17.116], [2.928, 9.276, 22.769], [2.926, 5.777, 22.77], [4.222, 0.521, 22.399], [7.747, 4.008, 18.556], [1.548, 2.413, 19.18], [0.552, 4.179, 18.646], [2.063, 0.348, 17.174], [6.716, 3.118, 17.062], [9.395, 5.625, 18.56], [2.145, 0.256, 15.073], [2.972, 7.523, 20.812], [0.988, 1.976, 15.072], [5.367, 5.77, 22.822], [3.857, 1.47, 15.228], [8.177, 5.774, 22.776], [0.652, 9.5, 15.641], [10.072, 3.118, 15.758], [0.442, 4.023, 21.01], [3.95, 2.608, 17.555], [0.443, 7.523, 21.009], [10.62, 9.272, 22.822], [9.473, 7.522, 22.402], [1.826, 9.31, 19.142], [7.314, 2.15, 19.26], [5.252, 6.757, 16.552], [1.255, 7.748, 17.217], [3.086, 1.114, 18.636], [4.221, 4.02, 22.4], [8.222, 0.522, 20.818], [9.557, 9.168, 19.095], [8.178, 2.274, 22.777], [8.224, 7.521, 20.818], [3.374, 4.157, 16.324], [1.262, 4.026, 16.798], [6.81, 2.273, 21.302], [5.311, 9.416, 12.745], [9.462, 3.253, 17.72], [5.786, 9.955, 15.289], [2.972, 0.523, 20.813], [5.694, 0.523, 21.01], [9.475, 0.521, 22.401], [0.443, 0.522, 21.006], [1.557, 5.774, 21.296], [2.654, 7.398, 18.56], [5.369, 2.271, 22.827], [6.81, 9.272, 21.299], [8.273, 0.379, 18.721], [5.696, 7.521, 21.009], [9.472, 4.022, 22.404], [8.178, 9.275, 22.775], [8.369, 7.391, 18.638], [2.97, 4.023, 20.815], [10.619, 5.773, 22.824], [9.349, 8.394, 16.836], [4.684, 2.111, 14.038], [3.275, 9.317, 14.435], [10.46, 6.85, 14.888], [0.105, 4.403, 14.262], [0.436, 9.609, 17.676], [6.195, 10.411, 12.016], [8.276, 4.382, 15.403], [8.635, 9.995, 14.278], [6.555, 3.787, 15.619], [0.286, 7.942, 15.883], [7.363, 0.282, 16.938], [6.874, 9.266, 19.142], [8.972, 5.894, 14.393], [5.444, 9.314, 18.412], [4.098, 2.076, 12.608], [9.545, 1.864, 13.577], [7.779, 7.242, 14.676], [0.602, 1.884, 13.509]]}, "run_times": ["melt and quench of 2 cells with the learned potential PET-MAD, 64 runs (163 atoms): 3,108 to 7,064 s each on 4 vCPUs (AMD EPYC).", "r²SCAN relaxation, 128 runs (163 atoms): 104 to 1,560 s each on 16 vCPUs (AMD EPYC, Intel Xeon).", "HSE06 single point, 4 runs (163 atoms): 369 to 661 s each on 16 vCPUs (AMD EPYC, Intel Xeon)."]}